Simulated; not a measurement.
{"formula": "SrCa3Pt", "space_group": "C2", "property": "electric field gradients and quadrupole couplings", "method": {"name": "r²SCAN", "program": "dft", "known_error": "These runs use's own PAW data, which differ from the ground state's."}, "notes": ["The gradients are for atoms at rest. Vzz is the tensor's principal value of largest size. A coupling is the size of eQVzz/h, for the isotope's tabulated quadrupole moment Q (Stone, IAEA, INDC(NDS)-0833, 2021). A site's number counts its element's sites in the structure's order.", "Spin–orbit coupling is left out, which can move the gradients at and beside Pt. In our tests it moved some heavy elements' by next to nothing, and Bi's in Bi₂Se₃ by over half."], "caution": "Some of these results are doubtful; see the notes after them.", "structure": {"cell": {"a": 8.437, "b": 13.146, "c": 7.801, "beta": 122.36}, "sites": [["Sr", "4c", 0.0717, 0, 0.2969], ["Ca", "4c", 0.0674, 0.4433, 0.7934], ["Ca", "4c", 0.2206, 0.6989, 0.3091], ["Ca", "4c", 0.2241, 0.745, 0.8121], ["Pt", "2a", 0, 0.8398, 0], ["Pt", "2b", 0, 0.5984, 0.5]], "relaxed_in": "r²SCAN", "starting_structure": "a calculated one from the Alexandria database"}, "values": {"sites": {"Sr": {"Vzz_1e21_V_per_m2": -4.22, "asymmetry": 0.39, "isotope": "87Sr", "quadrupole_coupling_size_MHz": 31.1, "highest_NQR_line_MHz": 5.12}, "Ca1": {"Vzz_1e21_V_per_m2": -2.25, "asymmetry": 0.43, "isotope": "43Ca", "quadrupole_coupling_size_MHz": 2.22, "highest_NQR_line_MHz": 0.467}, "Ca2": {"Vzz_1e21_V_per_m2": -2.23, "asymmetry": 0.45, "isotope": "43Ca", "quadrupole_coupling_size_MHz": 2.2, "highest_NQR_line_MHz": 0.461}, "Ca3": {"Vzz_1e21_V_per_m2": -2.2, "asymmetry": 0.4, "isotope": "43Ca", "quadrupole_coupling_size_MHz": 2.17, "highest_NQR_line_MHz": 0.457}, "Pt1": {"Vzz_1e21_V_per_m2": -21.8, "asymmetry": 0.01, "Vzz_axis": "at 73° to its shortest bond (to Ca)"}, "Pt2": {"Vzz_1e21_V_per_m2": -10.7, "asymmetry": 0.05, "Vzz_axis": "at 84° to its shortest bond (to Ca)"}}}, "ground_state": {"method": "r²SCAN", "program": "dft", "energy_above_hull_meV_per_atom": null, "magnetic_order": null}, "notes_on_the_results": {"notes": ["By Löwdin's projections in the DFT code, Pt1's d orbitals hold 9.20 electrons, and dxy + dx²−y² − (dxz + dyz)/2 − dz² is −0.03, with z along the axis of Vzz; Pt2's d orbitals hold 9.21 electrons, and dxy + dx²−y² − (dxz + dyz)/2 − dz² is −0.03, with z along the axis of Vzz. These counts move charge from anions to cations, so they compare only between sites with like neighbours, and to about 0.03 electron. A positive imbalance makes Vzz more positive, but uneven p orbitals, which aren't counted, often outweigh it.", "The gradient at Pt1 and Pt2 is what is left of large parts that cancel.", "At Sr, Ca1, Ca2 and Ca3, a coarser mesh of k-points may change the gradient by up to a quarter, or by 0.04 × 10²¹ V/m² where it is small.", "We haven't compared a gradient at Pt1 and Pt2 with measurement, so the known error doesn't cover it.", "The remaining notes are on the crystal's structure and ground state.", "We don't give the energy above the hull, which is in doubt."]}, "run_times": {"this_property": ["r²SCAN single point with electric field gradients (10 atoms, 1,200 k-points): 77 s on 16 vCPUs (Intel Xeon).", "r²SCAN single point with electric field gradients on a coarser k-mesh as a check (10 atoms, 8×8×8 k-mesh): 4.5 min on 4 vCPUs (Intel Xeon).", "r²SCAN single point (10 atoms, 256 k-points): 29 s on 16 vCPUs (Intel Xeon).", "Together these used 46 vCPU-minutes."]}}